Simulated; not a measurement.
{"formula": "C32H26N2O12", "space_group": "P-1", "property": "effective masses", "method": {"name": "r²SCAN+rVV10 without spin–orbit coupling or phonons, as the bare bands' conductivity masses, averaged over each edge's carriers at 300 K", "program": "The DFT code and BoltzTraP2 26.3.1"}, "notes": ["A carrier's mass is the harmonic mean over directions.", "The distance to the next band is the least at one k-point, among the states within 0.1 eV of the edge.", "A density-of-states mass gives the effective density of states at 300 K, and can lie under the conductivity mass where a band isn't parabolic.", "Values are capped at 50 mₑ. A heavier mass is only rough, and the interpolation's noise can make it far too light.", "Coordinates of k are in the reciprocal axes of the conventional cell."], "caution": "The crystal's structure or ground state is in some doubt; see the notes after the results.", "values": {"electron_mass_mₑ": "over 50", "electron_masses_by_direction_mₑ": {"at 9° from a": "over 50", "at 9° from the normal to the ac plane": "over 50", "at 5° from the normal to the ab plane": "over 50"}, "electron_density_of_states_mass_mₑ": 16, "effective_density_of_conduction_states_at_300_K_per_cm3": 1.6e+21, "conduction_bottom_at": "zone-boundary point k = (0, 0, 0.5)", "distance_to_the_next_conduction_band_eV": 1.18, "hole_mass_mₑ": 41, "hole_masses_by_direction_mₑ": {"at 8° from a": 22, "at 11° from [1−1−1]": "over 50", "at 13° from [01−1]": "over 50"}, "hole_density_of_states_mass_mₑ": 11, "effective_density_of_valence_states_at_300_K_per_cm3": 9.4e+20, "valence_top_at": "zone-boundary point k = (0, 0, 0.5)", "distance_to_the_next_valence_band_eV": 0.14}, "structure": {"cell": {"a": 6.823, "b": 9.831, "c": 10.048, "alpha": 83.33, "beta": 81.92, "gamma": 77.41}, "sites": [["C", "2i", 0.0282, 0.194, 0.2334], ["C", "2i", 0.0319, 0.0184, 0.4315], ["C", "2i", 0.0441, 0.8463, 0.6267], ["C", "2i", 0.0499, 0.3382, 0.782], ["C", "2i", 0.1044, 0.2048, 0.845], ["C", "2i", 0.1235, 0.3698, 0.6484], ["C", "2i", 0.1687, 0.9186, 0.3561], ["C", "2i", 0.1792, 0.75, 0.5508], ["C", "2i", 0.2337, 0.9569, 0.2144], ["C", "2i", 0.2328, 0.0977, 0.7744], ["C", "2i", 0.2403, 0.7858, 0.4151], ["C", "2i", 0.2505, 0.2638, 0.5771], ["C", "2i", 0.3028, 0.1291, 0.6389], ["C", "2i", 0.3305, 0.2897, 0.4338], ["C", "2i", 0.4245, 0.4356, 0.9071], ["C", "2i", 0.4834, 0.3612, 0.04], ["H", "2i", 0.0506, 0.5809, 0.1621], ["H", "2i", 0.0475, 0.1822, 0.9496], ["H", "2i", 0.0794, 0.4736, 0.5991], ["H", "2i", 0.2363, 0.6466, 0.5975], ["H", "2i", 0.2842, 0.9519, 0.9347], ["H", "2i", 0.2647, 0.4877, 0.9171], ["H", "2i", 0.3435, 0.71, 0.3553], ["H", "2i", 0.3955, 0.8982, 0.7827], ["H", "2i", 0.3757, 0.4314, 0.2937], ["H", "2i", 0.4005, 0.0476, 0.5825], ["H", "2i", 0.3877, 0.2865, 0.0783], ["H", "2i", 0.3573, 0.6925, 0.9713], ["H", "2i", 0.4528, 0.3619, 0.8304], ["O", "2i", 0.0145, 0.6918, 0.8256], ["O", "2i", 0.1644, 0.0924, 0.1637], ["O", "2i", 0.3221, 0.4236, 0.3922], ["O", "2i", 0.3443, 0.8804, 0.1375], ["O", "2i", 0.3985, 0.1958, 0.3593], ["O", "2i", 0.4547, 0.4613, 0.1378], ["N", "2i", 0.2805, 0.963, 0.8334]], "relaxed_in": "r²SCAN+rVV10", "starting_structure": "a measured one from the Crystallography Open Database"}, "ground_state": {"method": "r²SCAN+rVV10", "program": "dft", "energy_above_hull_meV_per_atom": 208, "magnetic_order": "none"}, "notes_on_the_results": {"notes": ["Electrons, whose edge lies at the zone-boundary point k = (0, 0, 0.5): 87 mₑ at 9° from a, 100 at 9° from the normal to the ac plane and 410 at 5° from the normal to the ab plane, with a harmonic mean of 130. Their density-of-states mass, with all bands and valleys, is 15.8 mₑ. At the edge's own wavevector, the next band lies 1.26 eV higher. Among the states within 0.1 eV of the edge, that vertical distance falls to about 1.18 eV.", "Holes, whose edge lies at the zone-boundary point k = (0, 0, 0.5): 21.6 mₑ at 8° from a, 66 at 11° from [1−1−1] and 92 at 13° from [01−1], with a harmonic mean of 41.5. Their density-of-states mass, with all bands and valleys, is 11.2 mₑ. At the edge's own wavevector, the next band lies 0.18 eV lower. Among the states within 0.1 eV of the edge, that vertical distance falls to about 0.14 eV.", "The remaining notes are on the crystal's structure and ground state.", "Its volume ends 5% smaller than in the measured structure from which it began. The calculation leaves out thermal and zero-point expansion.", "In our tests on crystals of molecules, so narrow a gap in r²SCAN+rVV10 was typically 25 to 40% narrower than HSE06's, which may itself be too narrow."], "on_the_method": {"known_error": "We have no test on crystals of molecules or on bands as narrow as its electrons' and holes', whose masses depend strongly on the functional, and whose real carriers often hop as small polarons."}}, "run_times": {"this_property": ["r²SCAN+rVV10 single point with band energies, 4 runs (72 atoms, 18 k-points): from 19 s (bands at 28 k-points) to 2.3 min (bands at 320 k-points) on 16 vCPUs (Intel Xeon), summing to 4.2 min.", "BoltzTraP2, band interpolation and Boltzmann transport (72 atoms, 3 bands, 43 irreducible k-points): 3 s on 4 vCPUs (AMD EPYC).", "Together these used 68 vCPU-minutes."]}}